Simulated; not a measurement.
{"material": "Ruddlesden–Popper Sr₂TiO₄, as a (001) film at +1% biaxial strain", "wanted": "its permittivity, soft modes and gap, as a capacitor's dielectric", "series": ["Ruddlesden–Popper Sr₂TiO₄, as a (001) film under biaxial strain: the strain changes", "Ruddlesden–Popper Srₙ₊₁TiₙO₃ₙ₊₁, as a (001) film at +1% biaxial strain: n changes"], "method": "Plane-wave PAW DFT in VASP 6.6.1 (a patched build, r10), at 0 K and without spin, in a neutral periodic cell, Sr₈Ti₄O₁₆. It has a cutoff of 600 eV, mostly the GW potentials, a correction for Pulay stress, and 8 k-points, moved a quarter of a step off Γ. The learned potential PET-MAD searched for distortions from 33 shaken starts, and PBEsol relaxed its lowest minimum. Each functional relaxed the atoms and the lattice itself, and went on downhill wherever a vibration at Γ was unstable, alone or with a strain, whose stiffness was taken from the learned potential. So only distortions with this cell's period were tried. The film is a bulk cell with no surfaces, which can stretch and shear out of its plane. Its strain is counted from the stress-free cell's lattice in the same functional, made tetragonal at its own volume, and is positive in tension. Force constants are by central differences: along all 81 directions in PBEsol, and along the soft and polar ones (18 in r²SCAN+rVV10 and 18 in the LDA) in the others, with PBEsol's between the rest. Optical permittivities and Born charges are by perturbation theory, which VASP doesn't have for meta-GGAs. So each permittivity that is labelled r²SCAN+rVV10 has that functional's structure and forces, but PBEsol's optical part and Born charges on that structure. For fields of 1 MV/cm, the atoms are relaxed at fixed strain under the field's forces on their zero-field Born charges, with the symmetry that the field leaves. Gaps are on a finer mesh through Γ. A hybrid's is for the r²SCAN+rVV10 structure, as PBEsol's gap there plus the hybrid's change from it on a coarse mesh. The dielectric-dependent hybrid is PBE0 with its share of exact exchange set to 1 over PBEsol's mean optical permittivity there.", "definitions": "Permittivities are relative and at fixed strain, for one domain with classical ions at 0 K, and have no part from moving walls, hopping defects or carriers. a, b and c are the conventional axes of the ideal Ruddlesden–Popper structure, as this cell deforms them. Where it shears them, values along a, b and c are along the three perpendicular directions that lie nearest to them. A mean is a third of the trace. A numerical range is for every force constant being 0.1 eV/Å² stiffer or softer, and a permittivity is given as over a value where a direction that carries a dipole is too flat to resolve. The permittivity between two fields is the change in electric displacement over the change in field, each applied to the relaxed cell. An axis's soft mode is the lowest transverse vibration that gives at least a tenth of the ions' permittivity along it, or else the one that gives most. Where several give about a tenth, a slight change in the forces can change which that is. Even with no strain, a film's plane can split equal vibrations, and so their share. A negative frequency is an imaginary one. A polar distortion is one that allows a polarisation which the ions on their ideal sites wouldn't, and may be only a dopant's off-centring. Shifts are from the nearest ideal sites, less the anions' mean shift. Their polarisation has no part from the electrons, and includes that of the atoms that move around a dopant or vacancy, which isn't ferroelectricity. Space groups hold within 0.012 Å, and coordinations are Hoppe's effective ones. A cell's framework is the bonds of the cations on Ti's sites, up to 1.3 times each one's mean length. The cell counts as its phase while it keeps most of the ideal framework's bonds, gains few others, and keeps roughly its shape, so it may be tilted, distorted, or rebuilt around a dopant.", "known_errors": ["Against measurements, where the first method is judged by marks that were set beforehand. In these checks alone, a cell with any polar distortion counts as having a 1/ε of 0, since none of the measured crystals is ferroelectric.", "1/ε of titanates and KTaO₃ at room temperature, in r²SCAN+rVV10, PBEsol and the LDA: 5 values are off by a mean 46%, 61% and 32%, or with signs −43%, −61% and −12% (mark 20%). That misses. Scored again afterwards, with each polar cell's own permittivity: 5 values are off by a mean 36%, 42% and 32%, or with signs −33%, −41% and −12%.", "1/ε of rutile, titanates and BaZrO₃ under 50 K, in r²SCAN+rVV10, PBEsol and the LDA: 6 values are off by a mean 32%, 49% and 31%, or with signs −27%, −49% and −2.7% (mark 20%). That misses.", "1/ε between undoped oxides or their axes, in r²SCAN+rVV10, PBEsol and the LDA: 20 changes are off by 23%, 24% and 26% of their mean size (mark 50%); the sign is right in 20, 20 and 20 of 20 (mark 80%). That passes. Scored again afterwards, with each polar cell's own permittivity: 20 changes are off by 24%, 26% and 26% of their mean size; the sign is right in 20, 19 and 20 of 20.", "Whether a crystal, alloy or strained film is ferroelectric when cold, in r²SCAN+rVV10, PBEsol and the LDA: it's right in 17, 15 and 17 of 19 (mark 80%). That passes.", "Anatase's soft mode under strain, with no measurement on strained rutile, in r²SCAN+rVV10, PBEsol and the LDA: 3 changes are off by 113%, 121% and 62% of their mean size (mark 50%); the sign is right in 3, 3 and 3 of 3 (mark 100%). That misses.", "SrTiO₃'s permittivity between ±1 MV/cm at room temperature, from a fit that is probably extrapolated, and which of two directions in rutile a field lowers more, in r²SCAN+rVV10, PBEsol and the LDA: 1 value is off by 39%, 54% and 17%, or with signs 39%, 54% and 17% (mark 30%); the sign is right in 1, 1 and 1 of 1 (mark 100%). That misses.", "Undoped oxides' soft modes at room temperature, in r²SCAN+rVV10, PBEsol and the LDA: 11 values are off by a mean 17%, 27% and 15%, or with signs −14%, −27% and −9% (mark 15%). That misses.", "Lattice constants from rutile to RuO₂, IrO₂ and SnO₂, in r²SCAN+rVV10, PBEsol and the LDA: 6 changes are off by 10%, 17% and 16% of their mean size (mark 20%); the sign is right in 6, 6 and 6 of 6 (mark 100%). That passes.", "Undoped oxides' lattice constants at room temperature, in r²SCAN+rVV10, PBEsol and the LDA: 12 values are off by a mean 0.2%, 0.3% and 1.2%, or with signs −0.2%, −0.3% and −1.2% (mark 0.5%). That passes.", "Undoped oxides' optical permittivity, which for the first method is PBEsol's on its structure, in r²SCAN+rVV10, PBEsol and the LDA: 7 values are off by a mean 15%, 16% and 15%, or with signs 15%, 16% and 15% (mark 10%). That misses.", "Undoped oxides' gaps, mostly optical ones, in HSE06, the dielectric-dependent hybrid, r²SCAN+rVV10, PBEsol and the LDA: 18 values are off by a mean 8%, 6%, 29%, 42% and 40%, or with signs −2.6%, 3.0%, −29%, −42% and −40% (mark 10%); 11 changes are off by 38%, 20%, 38%, 48% and 43% of their mean size (mark 50%); the sign is right in 10, 11, 10, 9 and 10 of 11 (mark 80%). That passes.", "A ferroelectric cell's permittivity is that of one frozen domain. So a dopant or strain that makes it more polar can lower it here, and yet raise it at room temperature, by bringing the Curie point nearer. No such permittivity has a check against measurements.", "A finer k-mesh moved a soft mode's force constant by up to 0.1 eV/Å² in rutile, anatase and SrTiO₃, which is about 3% of a permittivity of 100, and 30% of one of 1,000. Equivalent axes can differ by as much. Four cases were repeated whole on finer meshes, which moved their gaps by under 1%.", "In the first 63 repeats in Quantum ESPRESSO, with other potentials, PBEsol's 1/ε differed by a median 3%. Soft crystals differed more: KTaO₃'s permittivity was about 330 here and 2,500 there, and BaO's 109 and 75.", "The learned potential slightly favours polar forms. Of the first 135 cells that were searched again from another seed, two ended lower, by 1 and 4 meV per formula unit. "], "static_permittivity_normal_to_the_film": {"r²SCAN+rVV10": 17.9, "PBEsol": 18.8, "LDA": 17.6}, "static_permittivity_along_a_b_c": {"r²SCAN+rVV10": [126, 126, 17.9], "PBEsol": [194, 194, 18.8], "LDA": [114, 114, 17.6]}, "mean_static_permittivity": {"r²SCAN+rVV10": 90.0, "PBEsol": 136, "LDA": 82.0}, "optical_permittivity_along_a_b_c": {"PBEsol on the r²SCAN+rVV10 structure": [5.1, 5.1, 4.83], "PBEsol": [5.1, 5.1, 4.84], "LDA": [5.11, 5.11, 4.86]}, "normal to the film": {"static_permittivity's_numerical_range": {"r²SCAN+rVV10": [17.8, 18.1], "PBEsol": [18.7, 19.0], "LDA": [17.5, 17.7]}, "permittivity_between_fields_of_±1_MV_per_cm": {"r²SCAN+rVV10": 18.0, "PBEsol": 18.8, "LDA": 17.6}, "polarisation_gained_in_each_field_uC_per_cm2": {"r²SCAN+rVV10": [1.5, 1.5], "PBEsol": [1.57, 1.57], "LDA": [1.47, 1.47]}, "energy_stored_in_each_field_J_per_cm3": {"r²SCAN+rVV10": [0.75, 0.75], "PBEsol": [0.77, 0.77], "LDA": [0.72, 0.72]}}, "soft_mode_along_a_b_c_per_cm": {"r²SCAN+rVV10": [110, 110, 221], "PBEsol": [84, 84, 212], "LDA": [106, 106, 224]}, "its_share_of_the_ions'_permittivity": {"r²SCAN+rVV10": [0.92, 0.92, 0.29], "PBEsol": [0.94, 0.94, 0.32], "LDA": [0.87, 0.87, 0.31]}, "the_cell's_lowest_and_highest_optical_vibration_per_cm": {"PBEsol": [57, 784]}, "gap_eV": {"r²SCAN+rVV10": 2.37, "PBEsol": 1.94, "LDA": 1.93, "HSE06": 3.49, "dielectric-dependent hybrid": 3.76}, "dielectric-dependent_hybrid's_share_of_exact_exchange": 0.199, "space_group": {"r²SCAN+rVV10": "I4/mmm", "PBEsol": "I4/mmm", "LDA": "I4/mmm"}, "a_b_c_A": {"r²SCAN+rVV10": [3.915, 3.915, 12.474], "PBEsol": [3.911, 3.911, 12.416], "LDA": [3.873, 3.873, 12.299]}, "angles_deg": {"r²SCAN+rVV10": [90.0, 90.0, 90.0], "PBEsol": [90.0, 90.0, 90.0], "LDA": [90.0, 90.0, 90.0]}, "volume_per_formula_unit_A3": {"r²SCAN+rVV10": 95.58, "PBEsol": 94.95, "LDA": 92.23}, "mean_polar_shift_of_Ti_along_a_b_c_A": {"r²SCAN+rVV10": [0.0, 0.0, 0.0], "PBEsol": [0.0, 0.0, 0.0], "LDA": [0.0, 0.0, 0.0]}, "mean_angle_at_the_anions_that_join_octahedra_deg": {"r²SCAN+rVV10": 180.0, "PBEsol": 180.0, "LDA": 180.0}, "as_a_film": {"normal_along_a_b_c": [0.0, 0.0, 1.0], "mean_stress_in_the_plane_GPa": {"r²SCAN+rVV10": 2.7, "PBEsol": 2.6, "LDA": 2.9}, "energy_over_the_stress-free_cell_meV_per_formula_unit": {"r²SCAN+rVV10": 16.6, "PBEsol": 15.6, "LDA": 17.0}}, "what_explains_them_in_r²SCAN+rVV10": {"by_element": {"Sr": {"mean_bond_A": 2.667, "shortest_bond_A": 2.458, "coordination": 8.6, "largest_shift_A": 0.03, "mean_PBEsol_born_charge_along_a_b_c_e": [2.37, 2.37, 2.72]}, "Ti": {"mean_bond_A": 1.963, "shortest_bond_A": 1.957, "coordination": 6.0, "largest_shift_A": 0.0, "mean_PBEsol_born_charge_along_a_b_c_e": [6.91, 6.91, 5.25]}, "O": {"largest_shift_A": 0.04, "mean_PBEsol_born_charge_along_a_b_c_e": [-2.91, -2.91, -2.67]}}, "framework's_bonds": {"ideal": 24, "lost": 0, "new": 0}, "valence_edge": {"over_the_mean_potential_at_the_oxygen_cores_eV": 121.85, "elements'_shares": {"O": 0.98}}, "conduction_edge": {"over_the_mean_potential_at_the_oxygen_cores_eV": 124.22, "elements'_shares": {"Ti": 0.95}}}, "changes": {"from": "Ruddlesden–Popper Sr₂TiO₄, as a (001) film at 0% biaxial strain", "1000 over the static permittivity normal to the film": {"r²SCAN+rVV10": 2.8, "PBEsol": 2.7, "LDA": 2.8, "methods_agree_on_the_sign": "yes"}, "1000 over the mean static permittivity": {"r²SCAN+rVV10": -7.7, "PBEsol": -8.0, "LDA": -7.4, "methods_agree_on_the_sign": "yes"}, "the permittivity between fields of ±1 MV/cm normal to the film": {"r²SCAN+rVV10": -0.9, "PBEsol": -1.0, "LDA": -0.9, "methods_agree_on_the_sign": "yes"}, "the gap, in eV": {"r²SCAN+rVV10": -0.06, "PBEsol": -0.06, "LDA": -0.06, "HSE06": -0.06, "dielectric-dependent hybrid": -0.06, "methods_agree_on_the_sign": "yes"}}, "r²SCAN+rVV10_structure": {"cell_A": [[3.915, 3.915, 0.0], [3.915, -3.915, 0.0], [0.0, 0.0, -12.474]], "fractional_positions": {"Sr": "0.0000 0.5000 0.1448; 0.0000 0.5000 0.8552; 0.5000 0.0000 0.1448; 0.5000 0.0000 0.8552; 0.0000 0.0000 0.6448; 0.0000 0.0000 0.3552; 0.5000 0.5000 0.6448; 0.5000 0.5000 0.3552", "Ti": "0.0000 0.5000 0.5000; 0.5000 0.0000 0.5000; 0.0000 0.0000 0.0000; 0.5000 0.5000 0.0000", "O": "0.0000 0.5000 0.6582; 0.0000 0.5000 0.3418; 0.2500 0.2500 0.5000; 0.0000 0.0000 0.1582; 0.0000 0.0000 0.8418; 0.5000 0.0000 0.6582; 0.5000 0.0000 0.3418; 0.2500 0.2500 0.0000; 0.2500 0.7500 0.5000; 0.2500 0.7500 0.0000; 0.7500 0.2500 0.5000; 0.7500 0.7500 0.5000; 0.5000 0.5000 0.1582; 0.5000 0.5000 0.8418; 0.7500 0.7500 0.0000; 0.7500 0.2500 0.0000"}}, "run_times": ["a search with the learned potential PET-MAD, 2 runs (28 atoms): 77 to 112 s each on 16 vCPUs (AMD EPYC).", "PBEsol relaxation in VASP, 4 runs (28 atoms): 202 to 281 s each on 16 vCPUs (AMD EPYC, Intel Xeon).", "PBEsol forces on displaced atoms in VASP, 2 runs (28 atoms): 1,040 to 1,166 s each on 16 vCPUs (AMD EPYC).", "r²SCAN+rVV10 relaxation in VASP, 2 runs (28 atoms): 786 to 1,589 s each on 16 vCPUs (AMD EPYC).", "PBEsol permittivity and Born charges by perturbation theory in VASP, 3 runs (28 atoms): 1,024 to 2,851 s each on 16 vCPUs (AMD EPYC, Intel Xeon).", "r²SCAN+rVV10 forces on displaced atoms in VASP, 4 runs (28 atoms): 727 to 951 s each on 16 vCPUs (AMD EPYC, Intel Xeon).", "r²SCAN+rVV10 relaxation under constant forces in VASP (28 atoms): 691 s on 16 vCPUs (AMD EPYC).", "r²SCAN+rVV10 levels on a fine mesh in VASP (28 atoms): 529 s on 16 vCPUs (AMD EPYC).", "PBEsol relaxation under constant forces in VASP (28 atoms): 239 s on 16 vCPUs (AMD EPYC).", "PBEsol levels on a fine mesh in VASP, 3 runs (28 atoms): 315 to 355 s each on 16 vCPUs (AMD EPYC).", "LDA relaxation in VASP, 2 runs (28 atoms): 342 to 413 s each on 16 vCPUs (AMD EPYC, Intel Xeon).", "LDA forces on displaced atoms in VASP, 2 runs (28 atoms): 308 to 329 s each on 16 vCPUs (Intel Xeon).", "LDA permittivity and Born charges by perturbation theory in VASP (28 atoms): 1,033 s on 16 vCPUs (AMD EPYC).", "LDA relaxation under constant forces in VASP (28 atoms): 189 s on 16 vCPUs (AMD EPYC).", "LDA levels on a fine mesh in VASP (28 atoms): 255 s on 16 vCPUs (AMD EPYC).", "HSE06 single point in VASP, 2 runs (28 atoms): 678 to 996 s each on 32 vCPUs (AMD EPYC, Intel Xeon).", "dielectric-dependent hybrid single point in VASP (28 atoms): 1,101 s on 32 vCPUs (AMD EPYC)."]}